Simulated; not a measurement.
{"formula": "CsH2PO4", "space_group": "P2_1/m", "property": "sound speeds, the Debye temperature, and rough estimates of the thermal conductivity", "method": {"name": "Christoffel's equation for sound, starting from the crystal as relaxed in r²SCAN+D3", "program": "dft", "run_in": "r²SCAN+D3", "by_quantity": ["Debye temperature, longitudinal speed of sound, transverse speed of sound: r²SCAN+D3, from the elastic constants"], "in_general": "The elastic constants, from strained cells in the ground state's own method, give the speeds and the Debye temperature. Cahill's model gives the conductivity of a glass, and Slack's formula a rough one for the crystal, with no scattering calculated and the anharmonicity guessed from Poisson's ratio. In our test on 51 measured crystals, with r²SCAN's elastic constants, Slack's was typically off by a factor of 2.6, either way. The ground state's own program gives the stresses. Our own scripts fit the elastic constants to them, and apply the published formulas.", "caveats": ["In the real crystal, the H of each of the shortest hydrogen bonds lies in one of two places at random. Here it lies midway between them."]}, "caution": "Some of these results are doubtful; see the notes after them.", "structure": {"cell": {"a": 4.893, "b": 6.239, "c": 7.784, "beta": 107.77}, "sites": [["Cs", "2e", 0.4793, 0.25, 0.7359], ["H", "2a", 0, 0, 0], ["H", "2e", 0.673, 0.25, 0.3559], ["P", "2e", 0.0253, 0.25, 0.2355], ["O", "2e", 0.3453, 0.25, 0.3203], ["O", "2e", 0.8883, 0.25, 0.3948], ["O", "4f", 0.0877, 0.547, 0.8774]], "relaxed_in": "r²SCAN+D3", "starting_structure": "a calculated one from the Materials Project"}, "values": {"longitudinal_sound_speed_of_a_polycrystal_in_km/s": 3.48, "shear_sound_speed_of_a_polycrystal_in_km/s": 1.84, "Debye_mean_of_the_sound_speeds_in_km/s": 1.96, "highest_sound_speed_in_any_direction_in_km/s": 5.08, "lowest_sound_speed_in_any_direction_in_km/s": 1.2, "acoustic_impedance_of_a_polycrystal_in_MRayl": 11.7, "Debye_temperature_from_the_elastic_constants_in_K": 242, "least_lattice_thermal_conductivity_at_300_K_by_Cahill's_model_in_W/(m_K)": 0.65, "lattice_thermal_conductivity_at_300_K_by_Slack's_formula_in_W/(m_K)": 0.5}, "notes_on_the_results": {"notes": ["Sound, from the elastic constants by the DFT code's r²SCAN+D3: in a polycrystal 3.48 km/s lengthwise and 1.84 in shear, from a bulk modulus of 25.8 GPa, a shear modulus of 11.4 GPa and a density of 3.37 g/cm³. Its acoustic impedance is 11.7 MRayl.", "The three waves' speeds in km/s are 5.07, 1.77 and 1.26 along a; 3.38, 1.93 and 1.54 along b; 3.23, 1.85 and 1.76 along c. Over all directions they range from 1.20 to 5.08.", "Debye temperature: 242 K, from a mean speed of 1.96 km/s, which is over the single crystal's directions and weights the slowest waves most.", "Cahill's model gives 0.65 W/(m K) at 300 K for the conductivity that its lattice would have as a glass, which is roughly the least that it could have.", "Slack's formula gives 0.48 W/(m K) at 300 K, for 16 atoms in the primitive cell and a Grüneisen parameter of 1.82, which is only guessed from Poisson's ratio, 0.31. No scattering of phonons was calculated. That is under the value for a glass, so one of the two estimates has failed here."]}, "run_times": {"this_calculation": ["r²SCAN+D3 relaxation in a fixed cell for the elastic constants, 9 runs (16 atoms, 90 k-points): from 9 s to 27 s (both of those: 7 steps) on 16 vCPUs, summing to 2.3 min."]}}